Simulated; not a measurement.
{"material": "amorphous SiO₂/largely crystalline HfO₂ with an oxide layer of 75% Ba and 25% Po", "family": "dipole layers between amorphous silica and largely crystalline hafnia", "design": {"dopant": "Ba", "codopant": "Po", "share": 25}, "added_cations_1e14_per_cm2": {"Ba": 5.44, "Po": 1.81}, "method": "Learned potentials made this structure. NEP89 quenched the two films, and PET-MAD relaxed them, and then, with every mass set to 25 u, melted the middle of the stack at 5000 K, held it at 3200 K for 4.5 ps, cooled it to 1400 K in 9 ps and then to 100 K, and relaxed it. r²SCAN at 500 eV (PAW, Γ point, dipole correction) then relaxed it for up to 12 steps, towards 0.12 eV/Å. Atoms tagged 0 stayed where the potentials put them, and those tagged 2 moved as one body. The undoped stacks' and crystalline oxides' values were calculated beforehand in the DFT code, with the same PAW files. A threshold shift is the vacuum step of a blank, which is the same stack with a layer of HfO₂, less this stack's.", "check_against_measurements": "This method missed its check: for six elements, differences between mean shifts were 0.32 V off, where 0.25 was allowed and predicting no change gives 0.44. That supports a large change's direction, and not its size. The other quantities are unchecked. No measured shift was compared for Ba. No measured shift was compared for Po.", "limits": "There is no silicon channel, gate metal or fixed charge, and the layer was put at the interface by hand. The potentials have no explicit long-range electrostatics. PET-MAD's energies favour large dipoles more than r²SCAN's do, so it probably exaggerates differences between layers. The slab's free faces can set its gap. The melt's height is fixed by an assumed volume for each oxide, which the added thickness mostly repeats.", "note": "This is one small glass. Its step scatters from glass to glass by 0.6 to 1.2 V, depending on the layer, so only the mean of many is a prediction. A state's shares are as the DFT code divides it among the atoms, and another division would give other shares.", "zero_of_the_shifts": "The blank only adds HfO₂ to HfO₂, which should shift nothing, yet its vacuum step lies 0.26 ± 0.05 V from that of the stack with no layer, for an unknown cause. So the zero of these shifts is unsure by about that much, and those from the blank were mostly more negative than the measured ones.", "threshold_shift_of_all_cells_V": {"mean": -1.208, "standard_error": 0.083, "cells": 128, "mean_from_the_stack_with_no_layer": -0.944}, "r2SCAN": {"vacuum_step_hafnia_less_silica_eV": -1.382, "slab_gap_eV": 3.171, "highest_filled_state_shares": {"O": 0.92, "Si": 0.04, "Hf": 0.0, "Ba": 0.04, "Po": 0.0}, "lowest_empty_state_shares": {"O": 0.5, "Si": 0.03, "Hf": 0.0, "Ba": 0.05, "Po": 0.43}, "threshold_shift_V": -0.617, "largest_force_left_eV_per_angstrom": 0.388, "dopants": {"Ba": {"effective_coordination_number": 5.7, "oxygen_bond_angstrom": 2.725, "share_of_its_oxygens_on_Si": 0.36, "share_of_its_oxygens_on_Hf": 0.56}, "Po": {"effective_coordination_number": 3.11, "oxygen_bond_angstrom": 2.054, "share_of_its_oxygens_on_Si": 0.33, "share_of_its_oxygens_on_Hf": 0.17}}, "Si_O_Si_bridges": 44, "oxygens_on_one_Si": 8, "O_O_bonds": 0}, "HSE06_on_that_structure": {"vacuum_step_hafnia_less_silica_eV": -1.522, "slab_gap_eV": 4.114}, "structure_from_the_learned_potentials": {"cell_angstrom": [10.5, 10.5, 30.0], "elements": "O O O O Si O O Si O O O Si O O Si O O Si O O O O O O O O O O Si O Si O Si O O Si O Si O O O O Si O Si O O Si O O Si Si Si O O Si O O O O O Si Si O Si Si O Si Si Si O O O O O O O O O O O Hf Hf O Hf Hf O O O O O O O O O O O O O Hf O Hf O Hf O O O Hf O O O O Hf O O O O O Hf O Hf O Hf Hf Hf Hf Hf Hf Hf Hf O O O Hf Hf O O Hf O O O Hf O Hf Ba O O O O Po Ba O O Ba Po O Ba O O Ba O Ba", "tags": "101111010100111100110011010010011000100010010101010101110000000101001001112111112221212111222121222222121211122211112212112111112122122222221112111111111111111111", "positions_angstrom": [[1.241, 2.196, 9.773], [8.316, 8.392, 5.594], [5.638, 4.168, 11.552], [2.111, 0.35, 12.542], [1.6, 3.468, 10.744], [8.962, 5.583, 14.6], [6.318, 6.711, 5.415], [4.563, 3.633, 10.423], [1.421, 1.264, 5.669], [6.351, 0.332, 10.554], [6.534, 1.057, 6.094], [5.37, 5.598, 6.107], [3.78, 0.636, 10.467], [4.363, 4.923, 9.52], [8.28, 7.31, 10.928], [0.55, 3.179, 12.055], [9.181, 1.003, 5.736], [1.27, 0.757, 8.966], [0.612, 7.297, 14.423], [7.666, 3.151, 14.323], [0.269, 9.429, 5.87], [5.67, 9.144, 5.902], [9.122, 7.631, 12.304], [3.374, 7.243, 9.601], [2.613, 5.385, 7.71], [6.8, 6.718, 11.276], [7.86, 4.992, 8.272], [8.038, 2.604, 7.452], [5.809, 5.696, 12.072], [3.978, 0.631, 5.87], [2.709, 4.539, 6.326], [9.182, 6.245, 10.131], [3.255, 7.356, 11.226], [3.137, 3.019, 6.623], [5.168, 0.045, 8.168], [8.206, 8.943, 8.494], [1.453, 10.05, 10.04], [0.126, 0.5, 6.253], [1.202, 4.577, 5.734], [2.591, 0.856, 8.039], [3.182, 3.249, 11.259], [9.595, 8.329, 7.916], [6.825, 8.054, 6.177], [4.352, 6.456, 12.084], [2.78, 1.459, 6.538], [5.161, 2.465, 9.495], [8.992, 4.563, 5.932], [7.938, 4.67, 13.801], [10.44, 6.802, 5.942], [8.817, 1.934, 12.317], [10.389, 5.257, 6.414], [2.648, 10.247, 11.177], [3.793, 6.082, 8.551], [3.601, 8.919, 11.55], [9.277, 3.588, 10.048], [8.609, 1.811, 13.965], [3.939, 5.173, 5.438], [8.042, 10.459, 7.929], [7.034, 8.044, 7.806], [0.086, 0.824, 7.865], [4.993, 6.322, 7.508], [9.786, 8.22, 6.3], [7.77, 4.099, 6.922], [8.15, 8.685, 10.089], [9.235, 4.966, 9.141], [5.177, 0.815, 9.623], [6.305, 4.276, 6.264], [5.329, 0.082, 6.544], [9.449, 3.245, 11.622], [7.97, 1.132, 6.817], [10.423, 5.112, 8.049], [8.663, 4.514, 12.322], [4.489, 5.397, 18.811], [9.869, 5.332, 18.957], [5.698, 7.046, 24.53], [3.364, 8.064, 15.93], [4.944, 3.559, 20.934], [1.654, 8.317, 18.676], [4.559, 0.069, 20.938], [1.79, 7.33, 11.904], [8.461, 1.794, 22.768], [1.741, 8.791, 24.157], [4.327, 0.042, 23.057], [1.876, 3.397, 20.167], [9.574, 3.544, 23.057], [5.706, 5.39, 20.411], [5.739, 5.289, 22.574], [9.269, 3.358, 17.157], [3.763, 0.21, 14.864], [7.34, 4.916, 19.357], [8.14, 7.04, 24.583], [2.888, 0.042, 24.581], [3.212, 5.293, 22.769], [10.031, 2.015, 14.771], [0.447, 7.044, 24.529], [9.833, 3.568, 20.908], [5.698, 3.542, 24.532], [0.49, 8.79, 22.572], [2.888, 3.542, 24.585], [1.74, 5.292, 24.157], [8.139, 0.041, 24.581], [6.993, 8.791, 24.158], [9.41, 8.791, 19.135], [1.741, 1.79, 24.157], [4.429, 7.0, 20.947], [0.489, 5.293, 22.57], [9.81, 6.977, 20.916], [0.6, 8.739, 20.363], [4.499, 8.394, 18.762], [3.211, 1.793, 22.768], [8.463, 8.791, 22.768], [8.46, 5.293, 22.767], [8.499, 6.897, 19.162], [8.203, 7.083, 17.262], [1.817, 6.961, 20.813], [1.063, 10.259, 15.815], [8.139, 3.544, 24.584], [5.739, 1.784, 22.575], [3.065, 7.011, 19.252], [0.488, 1.783, 22.573], [3.095, 3.686, 18.132], [9.736, 0.092, 20.949], [6.991, 1.79, 24.159], [5.548, 8.807, 20.39], [10.33, 1.709, 16.767], [0.756, 5.213, 20.444], [0.841, 1.717, 20.554], [8.786, 3.525, 19.097], [4.326, 3.543, 23.061], [5.542, 1.729, 20.255], [2.888, 7.042, 24.582], [5.739, 8.79, 22.574], [1.724, 0.023, 20.193], [9.577, 0.043, 23.055], [6.991, 5.292, 24.159], [3.211, 8.792, 22.767], [0.448, 3.544, 24.526], [4.326, 7.044, 23.058], [5.699, 0.043, 24.53], [0.447, 0.042, 24.529], [10.087, 1.749, 18.977], [8.608, 0.18, 19.198], [8.946, 0.308, 17.228], [9.577, 7.043, 23.055], [5.879, 10.311, 12.784], [1.339, 4.988, 10.459], [7.9, 0.418, 14.254], [1.674, 2.428, 17.219], [7.459, 2.074, 19.621], [2.388, 9.223, 14.568], [5.162, 6.231, 16.277], [1.935, 5.414, 18.623], [6.713, 10.181, 19.542], [0.188, 5.58, 16.524], [0.21, 6.292, 12.723], [3.553, 4.297, 16.363], [2.38, 2.294, 14.133], [6.873, 7.257, 20.275], [6.474, 5.477, 13.58], [3.124, 10.357, 17.742], [4.365, 2.136, 18.71], [9.093, 8.876, 15.508]]}, "structure_after_r2SCAN": {"cell_angstrom": [10.5, 10.5, 30.0], "elements": "O O O O Si O O Si O O O Si O O Si O O Si O O O O O O O O O O Si O Si O Si O O Si O Si O O O O Si O Si O O Si O O Si Si Si O O Si O O O O O Si Si O Si Si O Si Si Si O O O O O O O O O O O Hf Hf O Hf Hf O O O O O O O O O O O O O Hf O Hf O Hf O O O Hf O O O O Hf O O O O O Hf O Hf O Hf Hf Hf Hf Hf Hf Hf Hf O O O Hf Hf O O Hf O O O Hf O Hf Ba O O O O Po Ba O O Ba Po O Ba O O Ba O Ba", "tags": "101111010100111100110011010010011000100010010101010101110000000101001001112111112221212111222121222222121211122211112212112111112122122222221112111111111111111111", "positions_angstrom": [[1.239, 2.183, 9.786], [8.316, 8.392, 5.594], [5.703, 4.142, 11.451], [2.051, 0.251, 12.497], [1.651, 3.426, 10.759], [8.739, 5.337, 14.816], [6.318, 6.711, 5.415], [4.587, 3.61, 10.373], [1.421, 1.264, 5.669], [6.346, 0.334, 10.567], [6.534, 1.057, 6.094], [5.37, 5.598, 6.107], [3.778, 0.638, 10.456], [4.339, 4.919, 9.515], [8.321, 7.316, 10.95], [0.578, 3.202, 12.052], [9.181, 1.003, 5.736], [1.27, 0.757, 8.966], [0.735, 6.708, 14.273], [7.606, 2.902, 14.155], [0.269, 9.429, 5.87], [5.67, 9.144, 5.902], [9.202, 7.554, 12.306], [3.417, 7.282, 9.551], [2.613, 5.385, 7.71], [6.854, 6.694, 11.306], [7.86, 4.992, 8.272], [8.038, 2.604, 7.452], [5.839, 5.648, 12.034], [3.978, 0.631, 5.87], [2.709, 4.539, 6.326], [9.212, 6.238, 10.134], [3.319, 7.361, 11.17], [3.137, 3.019, 6.623], [5.168, 0.045, 8.168], [8.206, 8.943, 8.494], [1.469, 10.018, 9.994], [0.126, 0.5, 6.253], [1.202, 4.577, 5.734], [2.591, 0.856, 8.039], [3.232, 3.208, 11.235], [9.595, 8.329, 7.916], [6.825, 8.054, 6.177], [4.386, 6.425, 12.02], [2.78, 1.459, 6.538], [5.153, 2.447, 9.428], [8.992, 4.563, 5.932], [7.872, 4.485, 13.821], [10.44, 6.802, 5.942], [8.874, 1.819, 12.163], [10.389, 5.257, 6.414], [2.654, 10.222, 11.141], [3.793, 6.082, 8.551], [3.646, 8.912, 11.524], [9.315, 3.604, 10.045], [8.627, 1.602, 13.799], [3.939, 5.173, 5.438], [8.042, 10.459, 7.929], [7.034, 8.044, 7.806], [0.086, 0.824, 7.865], [4.993, 6.322, 7.508], [9.786, 8.22, 6.3], [7.77, 4.099, 6.922], [8.17, 8.673, 10.092], [9.235, 4.966, 9.141], [5.185, 0.803, 9.622], [6.305, 4.276, 6.264], [5.329, 0.082, 6.544], [9.47, 3.194, 11.603], [7.97, 1.132, 6.817], [10.423, 5.112, 8.049], [8.703, 4.433, 12.377], [4.341, 4.805, 18.562], [9.7, 4.795, 18.573], [5.552, 6.447, 24.233], [3.33, 7.786, 15.642], [4.813, 2.959, 20.644], [1.546, 7.751, 18.416], [4.422, -0.537, 20.625], [1.822, 7.335, 11.774], [8.315, 1.196, 22.47], [1.595, 8.193, 23.859], [4.181, -0.556, 22.76], [1.734, 2.814, 19.876], [9.429, 2.946, 22.76], [5.576, 4.795, 20.142], [5.593, 4.691, 22.277], [9.115, 2.734, 16.882], [3.66, -0.079, 14.761], [7.182, 4.345, 19.045], [7.994, 6.442, 24.285], [2.742, -0.556, 24.284], [3.066, 4.694, 22.471], [10.056, 1.802, 14.584], [0.302, 6.446, 24.231], [9.684, 2.998, 20.587], [5.552, 2.943, 24.234], [0.345, 8.192, 22.274], [2.743, 2.943, 24.287], [1.594, 4.693, 23.859], [7.994, -0.557, 24.283], [6.847, 8.193, 23.86], [9.296, 8.18, 18.816], [1.595, 1.192, 23.859], [4.284, 6.409, 20.663], [0.343, 4.694, 22.273], [9.651, 6.366, 20.617], [0.446, 8.165, 20.075], [4.398, 7.749, 18.464], [3.066, 1.195, 22.47], [8.317, 8.193, 22.47], [8.314, 4.695, 22.469], [8.289, 6.327, 18.859], [7.581, 6.763, 17.13], [1.653, 6.392, 20.561], [0.904, 9.866, 15.682], [7.994, 2.945, 24.287], [5.593, 1.186, 22.277], [2.911, 6.424, 19.018], [0.342, 1.185, 22.275], [3.003, 3.132, 17.929], [9.583, -0.518, 20.646], [6.846, 1.192, 23.861], [5.433, 8.205, 20.101], [10.244, 1.068, 16.508], [0.548, 4.668, 20.134], [0.688, 1.152, 20.258], [8.626, 2.946, 18.77], [4.18, 2.945, 22.763], [5.431, 1.129, 19.978], [2.743, 6.443, 24.284], [5.594, 8.192, 22.277], [1.572, -0.546, 19.931], [9.431, -0.555, 22.758], [6.846, 4.694, 23.861], [3.066, 8.194, 22.47], [0.302, 2.946, 24.229], [4.181, 6.446, 22.76], [5.553, -0.555, 24.233], [0.302, -0.556, 24.231], [9.945, 1.147, 18.675], [8.467, -0.418, 18.886], [8.811, -0.304, 16.935], [9.431, 6.444, 22.758], [5.789, 10.307, 12.82], [1.436, 4.966, 10.473], [7.954, 0.189, 14.058], [1.544, 1.926, 17.011], [7.33, 1.478, 19.323], [2.302, 8.967, 14.392], [5.133, 5.959, 16.206], [1.785, 4.846, 18.386], [6.577, 9.583, 19.255], [0.303, 4.738, 16.179], [0.315, 6.132, 12.421], [3.313, 3.812, 16.137], [2.37, 2.107, 14.213], [6.751, 6.645, 20.098], [6.431, 5.339, 13.543], [3.053, 9.81, 17.586], [4.278, 1.568, 18.424], [8.966, 8.185, 15.32]]}, "run_times": ["melt and quench of 2 cells with the learned potential PET-MAD, 64 runs (162 atoms): 1,970 to 12,846 s each on 4 vCPUs (AMD EPYC, Intel Xeon).", "r²SCAN relaxation, 128 runs (162 atoms): 371 to 2,532 s each on 16 vCPUs (AMD EPYC, Intel Xeon).", "HSE06 single point, 4 runs (162 atoms): 584 to 1,464 s each on 16 vCPUs (AMD EPYC, Intel Xeon)."]}